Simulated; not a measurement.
{"formula": "CaPd2Al3", "space_group": "P6/mmm", "property": "electric field gradients and quadrupole couplings", "method": {"name": "r²SCAN", "program": "our DFT code", "known_error": "In our tests on 74 crystals, 83 quadrupole couplings of various elements lay typically 10% from the measured ones, and within 25% four times in five, though small ones can be far off."}, "notes": ["The gradients are for atoms at rest. Vzz is the tensor's principal value of largest size. A coupling is the size of eQVzz/h, for the isotope's tabulated quadrupole moment Q (Stone, IAEA, INDC(NDS)-0833, 2021). A site's number counts its element's sites in the structure's order.", "The gradient at Pd is what is left of large parts that cancel. In our repeats of gradients over 0.3 × 10²¹ V/m² that passed our other checks, our DFT code's and VASP's sizes differed by over a quarter at 3 of 36 sites of Pd and 12 of 55 of Pt."], "caution": "Some of these results are doubtful; see the notes after them.", "values": {"sites": {"Ca1": {"Vzz_1e21_V_per_m2": 5.02, "asymmetry": 0.0, "isotope": "43Ca", "quadrupole_coupling_size_MHz": 4.95, "highest_NQR_line_MHz": 1.06}, "Ca2": {"Vzz_1e21_V_per_m2": -0.21, "asymmetry": 0.0, "isotope": "43Ca", "quadrupole_coupling_size_MHz": 0.212, "highest_NQR_line_MHz": 0.045}, "Pd": {"Vzz_1e21_V_per_m2": 5.04, "asymmetry": 0.58, "isotope": "105Pd", "quadrupole_coupling_size_MHz": 80.5, "highest_NQR_line_MHz": 22.8}, "Al1": {"Vzz_1e21_V_per_m2": 1.59, "asymmetry": 0.71, "Vzz_axis": "along c", "isotope": "27Al", "quadrupole_coupling_size_MHz": 5.64, "highest_NQR_line_MHz": 1.57}, "Al2": {"Vzz_1e21_V_per_m2": 2.63, "asymmetry": 0.72, "Vzz_axis": "at right angles to c", "isotope": "27Al", "quadrupole_coupling_size_MHz": 9.33, "highest_NQR_line_MHz": 2.58}}}, "structure": {"cell": {"a": 9.362, "c": 4.237}, "sites": [["Ca", "1a", 0, 0, 0], ["Ca", "2d", "1/3", "2/3", 0.5], ["Pd", "6l", 0.1833, 0.3666, 0], ["Al", "3f", 0.5, 0, 0], ["Al", "6k", 0.3036, 0, 0.5]], "relaxed_in": "r²SCAN", "starting_structure": "a measured one from the Crystallography Open Database"}, "ground_state": {"method": "r²SCAN", "program": "our DFT code", "energy_above_hull_meV_per_atom": 0, "magnetic_order": "none"}, "notes_on_the_results": {"notes": ["By Löwdin's projections, Al1's p orbital along the axis of Vzz holds 0.73 electrons, and the two across it 0.84 each on average; Al2's p orbital along the axis of Vzz holds 0.72 electrons, and the two across it 0.82 each on average. These counts move charge from anions to cations, so they compare only between sites with like neighbours, and to about 0.03 electron. In our tests an imbalance of under 0.2 electron followed the gradient poorly.", "At Ca1, Ca2 and Pd, a coarser mesh of k-points may change the gradient by up to a quarter, or by 0.04 × 10²¹ V/m² where it is small."]}, "run_times": {"this_property": ["Our DFT code, r²SCAN single point with electric field gradients (18 atoms, 735 k-points): 13 s on 16 vCPUs (AMD EPYC).", "Our DFT code, r²SCAN single point with electric field gradients (18 atoms, 324 k-points): 39 s on 4 vCPUs (Intel Xeon).", "Our DFT code, r²SCAN single point (18 atoms, 324 k-points): 26 s on 4 vCPUs (AMD EPYC).", "Together these used 7.8 vCPU-minutes."]}}